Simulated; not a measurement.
{"series": "Ions by the loss of Cl from MCl2(AsH3), in the gas", "what_changes": "the central atom, M", "about": "These values are gathered from the members' own records, and the series may have further members that aren't given here. A pair of members is compared in the methods that have both. The methods disagree on it if two put it in opposite orders, each by more than any stated margin, and it's otherwise too close to tell if one is within that margin. Signs are counted likewise. A percentage is null where the mean size is within the margin. Agreement between methods doesn't show that they're right.", "quantities": [{"quantity": "the threshold at 0 K of dissociative attachment, with the electron on what is lost, in eV"}, {"quantity": "the threshold at 0 K of dissociative ionisation, in eV", "methods_and_checks": ["A threshold is the least energy that an electron has to bring for the parts at rest, with no barrier or resonance calculated, and a negative one means that the step gives out energy. Single points in PySCF, in a triple-zeta basis with diffuse functions (quadruple zeta for CCSD(T)), on ωB97X-D3(BJ) structures, with a shared spin–orbit shift and, unless the value is vertical, zero-point energy. A member may never have been made. Each ion has the lowest form that any start reached. Other isomers weren't searched for, and may lie lower. The check that follows covers only the members that are marked as within it. On 16 measured thresholds of dissociative ionisation (of halomethanes, three hydrides and three carbonyls), ωB97M-V is off by a mean of 0.25 eV (2.1%), which passes the limit of 3% that was set beforehand, as do its trends."], "members": [{"member": "e⁻ + CoCl2(AsH3) → CoCl(AsH3)⁺ + Cl + 2 e⁻", "ωB97M-V": 11.14, "PBE0-D3(BJ)": 11.09, "r²SCAN-D4": 11.3, "B2GP-PLYP-D3(BJ)": 11.02, "CCSD(T)": 11.12}, {"member": "e⁻ + NiCl2(AsH3) → NiCl(AsH3)⁺ + Cl + 2 e⁻", "note": "In r²SCAN-D4, NiCl(AsH3)⁺ slid away from the electronic state that it started in.", "ωB97M-V": 11.21, "PBE0-D3(BJ)": 11.18, "r²SCAN-D4": 11.29, "B2GP-PLYP-D3(BJ)": 11.14, "CCSD(T)": 11.25}, {"member": "e⁻ + ZnCl2(AsH3) → ZnCl(AsH3)⁺ + Cl + 2 e⁻", "ωB97M-V": 10.76, "PBE0-D3(BJ)": 10.73, "r²SCAN-D4": 10.84, "B2GP-PLYP-D3(BJ)": 10.67, "CCSD(T)": 10.75}, {"member": "e⁻ + BCl2(AsH3) → BCl(AsH3)⁺ (rearranged) + Cl + 2 e⁻", "note": "BCl(AsH3)⁺ has 1 new B–As contact at a bonding distance (2.05 Å). So this value isn't comparable with an intact ion's.", "ωB97M-V": 11.13, "PBE0-D3(BJ)": 11.22, "r²SCAN-D4": 11.23, "B2GP-PLYP-D3(BJ)": 11.02, "CCSD(T)": 11.07}, {"member": "e⁻ + AlCl2(AsH3) → AlCl(AsH3)⁺ + Cl + 2 e⁻", "ωB97M-V": 10.96, "PBE0-D3(BJ)": 11.0, "r²SCAN-D4": 11.09, "B2GP-PLYP-D3(BJ)": 10.91, "CCSD(T)": 11.02}, {"member": "e⁻ + GaCl2(AsH3) → GaCl(AsH3)⁺ + Cl + 2 e⁻", "ωB97M-V": 10.64, "PBE0-D3(BJ)": 10.62, "r²SCAN-D4": 10.73, "B2GP-PLYP-D3(BJ)": 10.57, "CCSD(T)": 10.64}, {"member": "e⁻ + InCl2(AsH3) → InCl(AsH3)⁺ + Cl + 2 e⁻", "ωB97M-V": 10.44, "PBE0-D3(BJ)": 10.36, "r²SCAN-D4": 10.47, "B2GP-PLYP-D3(BJ)": 10.32, "CCSD(T)": 10.4}, {"member": "e⁻ + SiCl2(AsH3) → SiCl(AsH3)⁺ + Cl + 2 e⁻", "ωB97M-V": 10.73, "PBE0-D3(BJ)": 10.81, "r²SCAN-D4": 10.86, "B2GP-PLYP-D3(BJ)": 10.69, "CCSD(T)": 10.71}, {"member": "e⁻ + SnCl2(AsH3) → SnCl(AsH3)⁺ + Cl + 2 e⁻", "ωB97M-V": 10.4, "PBE0-D3(BJ)": 10.37, "r²SCAN-D4": 10.47, "B2GP-PLYP-D3(BJ)": 10.32, "CCSD(T)": 10.37}], "agreement": {"margin": 0.05, "all methods": {"on_each_member's_sign": {"agree": 9, "disagree": 0}, "on_each_pair's_order": {"agree": 30, "disagree": 1, "too_close_to_tell": 5}}, "PBE0-D3(BJ) against ωB97M-V": {"on_each_member's_sign": {"agree": 9, "disagree": 0}, "on_each_pair's_order": {"agree": 32, "disagree": 0, "too_close_to_tell": 4}, "mean_difference": -0.00333, "mean_absolute_difference_as_percent_of_the_mean_size": 0.5, "mean_absolute_difference_in_changes_between_members_as_percent_of_their_mean_size": 18.6}, "r²SCAN-D4 against ωB97M-V": {"on_each_member's_sign": {"agree": 9, "disagree": 0}, "on_each_pair's_order": {"agree": 32, "disagree": 0, "too_close_to_tell": 4}, "mean_difference": 0.0967, "mean_absolute_difference_as_percent_of_the_mean_size": 0.9, "mean_absolute_difference_in_changes_between_members_as_percent_of_their_mean_size": 12.5}, "B2GP-PLYP-D3(BJ) against ωB97M-V": {"on_each_member's_sign": {"agree": 9, "disagree": 0}, "on_each_pair's_order": {"agree": 33, "disagree": 0}, "mean_difference": -0.0833, "mean_absolute_difference_as_percent_of_the_mean_size": 0.8, "mean_absolute_difference_in_changes_between_members_as_percent_of_their_mean_size": 9.6}, "CCSD(T) against ωB97M-V": {"on_each_member's_sign": {"agree": 9, "disagree": 0}, "on_each_pair's_order": {"agree": 32, "disagree": 0, "too_close_to_tell": 4}, "mean_difference": -0.00889, "mean_absolute_difference_as_percent_of_the_mean_size": 0.3, "mean_absolute_difference_in_changes_between_members_as_percent_of_their_mean_size": 12.1}}}, {"quantity": "the threshold at 0 K of dissociative attachment, with the electron on what remains, in eV"}]}